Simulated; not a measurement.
{"formula": "Sr2BiGaS5", "space_group": "Cmc2_1", "property": "piezoelectric response", "method": {"name": "r²SCAN+rVV10, from the Berry phases and stresses of strained cells, the Born charges and the vibrations at Γ, at 0 K, with the response to a field in r²SCAN", "program": "dft", "known_error": "In our tests of r²SCAN on three crystals like wurtzite, d₃₃ was 2 to 20% from the measured one, and a soft crystal's coefficients, or those whose electrons' and atoms' parts largely cancel, can be much further off."}, "notes": ["The coefficients are the independent ones of one domain, in Voigt's notation, with x along a and y in the plane of a and b. e is for a held strain, and d for a free crystal. Both change sign in the inverted crystal.", "The values leave out spin–orbit coupling."], "caution": "Some of these results are doubtful; see the notes after them.", "structure": {"cell": {"a": 3.958, "b": 17.678, "c": 12.447}, "sites": [["Sr", "4a", 0, 0.1125, 0], ["Sr", "4a", 0, 0.1258, 0.3531], ["Bi", "4a", 0, 0.2044, 0.6498], ["Ga", "4a", 0, 0.4492, 0.2617], ["S", "4a", 0, 0.0275, 0.6642], ["S", "4a", 0, 0.2875, 0.9975], ["S", "4a", 0, 0.3242, 0.3153], ["S", "4a", 0, 0.3506, 0.6747], ["S", "4a", 0, 0.4922, 0.9203]], "relaxed_in": "r²SCAN+rVV10", "starting_structure": "a calculated one from the Alexandria database"}, "values": {"largest_longitudinal_e_C_per_m2": 0.26, "largest_longitudinal_d_pC_per_N": 7.9, "largest_shear_d_pC_per_N": 13.5, "size_of_hydrostatic_d_pC_per_N": 1.6, "largest_longitudinal_g_mV_m_per_N": 54.8, "largest_thickness_coupling_k2_percent": 0.3, "largest_shear_thickness_coupling_k2_percent": null, "largest_clamped_film_e31f_C_per_m2": 0.43, "largest_harvesting_figure_GPa": 1.3, "e_C_per_m2": {"e15": 0.33, "e24": 0.05, "e31": 0.07, "e32": 0.33, "e33": -0.16}, "d_pC_per_N": {"d15": 7.9, "d24": 2.4, "d31": 0.6, "d32": 8.9, "d33": -7.9}, "elastic_constants_GPa": {"C11": 109, "C12": 32.4, "C13": 35.2, "C22": 71.3, "C23": 41.2, "C33": 69.7, "C44": 22.1, "C55": 42.0, "C66": 30.7}}, "ground_state": {"method": "r²SCAN+rVV10", "program": "dft", "energy_above_hull_meV_per_atom": 4, "magnetic_order": "none"}, "notes_on_the_results": {"notes": ["The longitudinal e is largest in size along (x, y, z) = (0.85, 0.00, 0.52), at +0.26 C/m². Of that, +0.27 comes from the electrons with the atoms held, and −0.01 from the atoms' shifts.", "A plate's most nearly longitudinal thickness vibration has a coupling k² of up to 0.3%, with the plate's normal along (x, y, z) = (0.83, 0.00, 0.56). Along it, the static permittivity with the cell held is 23.2, and the stiffness against stretching is 110 GPa. A shear thickness vibration's k² is too unsure to count as a result, since a small error in the forces would change it by more than a quarter.", "In a film that its substrate holds in the plane, the transverse coefficient e₃₁,f, which is the charge on its faces for a stretch in the plane, is up to 0.43 C/m² in size, with the film's normal along c. With that normal, e₃₁,f is +0.43 C/m² for a stretch along (x, y, z) = (0.00, 1.00, 0.00), against +0.16 for one across that. Of the +0.43, −0.06 comes from the electrons with the atoms held, and +0.49 from the atoms' shifts, to which the vibration at 89 cm⁻¹ (42% Sr, 34% S, 13% Ga and 11% Bi, by kinetic energy) gives +0.34. The harvesting figure e₃₁,f²/ε is up to 1.3 GPa, with the normal along c, where the film's relative permittivity is 15.9.", "In size, the largest longitudinal d is 7.9 pC/N, along c. The largest voltage coefficient g of a plate with electrodes on its faces, which is d over the free crystal's permittivity, both along its normal, is 54.8 mV m/N, along c. The largest shear coefficient of any cut is 13.5 pC/N in size, with the field along (x, y, z) = (0.00, 0.56, 0.83), and the shear in a plane that contains the field. The hydrostatic coefficient, which is the polarisation that an equal pressure on all sides gives, is 1.6 pC/N in size. The least principal strain coefficient for a field along the polar axis is too unsure to count as a result, since a small error in the forces would change it by more than a quarter. The smaller entries of d are as uncertain, though the largest is firm.", "Those oversensitive figures came out as follows: the shear k² 1.7% and the least principal strain coefficient −7.9 pC/N.", "The remaining notes are on the crystal's structure and ground state.", "Spin–orbit coupling narrows the gap in r²SCAN+rVV10 little, if at all. In our tests on such compounds of Pb, Bi or Po, that gap was typically 20 to 30% narrower than HSE06's, which may itself be too wide."]}, "run_times": {"this_property": ["r²SCAN+rVV10 finite-difference Γ-point phonons with their ground state (18 atoms, 40 k-points): 2.7 min on 16 vCPUs (AMD EPYC).", "r²SCAN DFPT permittivity and Born charges with their ground state (18 atoms, 40 k-points, further k-points of its own for the field's response): 69 s on 16 vCPUs (AMD EPYC).", "r²SCAN+rVV10 single point with Berry-phase polarisation, 7 runs (18 atoms, 98 k-points): 11 to 19 s each on 16 vCPUs (AMD EPYC), summing to 1.7 min.", "Together these used 88 vCPU-minutes."]}}